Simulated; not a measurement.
{"material": "amorphous Ta₅₂Al₄₈ oxide", "nominal_atomic_percent": {"Al": 15.89, "O": 66.89, "Ta": 17.22}, "how_its_cells_were_made": "The learned potential PET-MAD-S 1.6 cooled 6 melts of about 103 atoms (starting temperature 3900 to 4500 K) at 87 to 99 K/ps, with its pressure corrected to DFT's, to 45% of their starting temperature, and then to 300 K in a few ps. VASP, in r²SCAN+rVV10 without spin, then relaxed each glass's atoms and volume at 0 K. Springs kept the hot anions from pairing. So fast a quench leaves more disorder than a real glass has, and the composition may really crystallise or unmix.", "cell": "Number 5 of 6. One cell's values scatter about the glass's.", "atoms_in_the_cell": {"Al": 17, "O": 68, "Ta": 17}, "structure": {"method": "A learned potential's quench, last relaxed in r²SCAN+rVV10 by our DFT code.", "cubic_cell_side_angstrom": 10.811, "positions_angstrom": {"Al": [[0.97, 7.08, 2.89], [3.05, 0.16, 0.78], [0.47, 8.83, 8.28], [10.77, 6.93, 5.88], [6.03, 7.68, 2.98], [3.7, 3.12, 0.32], [2.17, 4.71, 1.66], [8.58, 7.18, 3.85], [2.65, 2.17, 3.26], [8.76, 10.4, 9.41], [4.57, 3.18, 5.6], [6.48, 4.67, 3.55], [8.63, 8.51, 1.1], [0.72, 8.97, 0.13], [3.7, 5.82, 4.06], [4.91, 4.97, 8.58], [2.45, 5.22, 6.72]], "O": [[5.94, 5.79, 9.77], [1.12, 4.02, 7.04], [0.2, 7.28, 10.44], [5.67, 7.55, 1.08], [4.93, 9.06, 3.1], [10.78, 2.39, 9.33], [6.08, 4.11, 5.14], [0.69, 9.43, 6.65], [2.95, 10.12, 4.78], [4.75, 3.5, 9.76], [1.83, 9.02, 9.36], [9.2, 7.67, 5.43], [5.24, 5.88, 3.16], [1.31, 10.57, 0.78], [1.69, 6.75, 6.48], [10.47, 7.29, 7.8], [3.76, 9.47, 0.23], [7.84, 9.3, 10.52], [0.03, 10.31, 4.03], [6.38, 1.09, 8.01], [3.94, 2.06, 6.8], [9.06, 0.93, 2.32], [4.17, 2.02, 4.27], [5.65, 8.65, 9.15], [8.42, 0.01, 4.98], [3.52, 5.69, 1.03], [8.46, 6.9, 0.21], [8.55, 1.21, 10.08], [10.3, 9.6, 9.52], [3.26, 3.35, 2.05], [8.83, 3.82, 0.81], [0.92, 7.88, 4.46], [3.54, 4.7, 5.43], [9.6, 3.2, 3.75], [3.36, 0.58, 2.46], [3.59, 7.23, 9.82], [5.48, 10.7, 5.54], [8.0, 5.52, 3.32], [7.77, 8.2, 2.6], [1.04, 1.64, 2.5], [7.85, 3.58, 8.66], [4.1, 0.05, 8.63], [3.42, 8.63, 7.19], [8.92, 10.66, 7.52], [7.94, 7.13, 8.54], [10.19, 9.22, 1.42], [5.59, 3.65, 7.5], [5.51, 6.38, 7.26], [10.06, 6.59, 2.77], [6.94, 9.05, 6.9], [10.22, 4.79, 9.38], [10.64, 5.3, 5.16], [3.12, 4.91, 8.29], [2.1, 3.93, 10.72], [9.26, 3.16, 6.51], [2.18, 5.78, 3.16], [7.2, 1.98, 5.52], [7.96, 5.43, 6.44], [7.03, 3.15, 2.84], [1.59, 3.07, 4.43], [3.86, 1.44, 10.76], [1.84, 7.93, 1.53], [3.71, 7.43, 4.7], [6.74, 7.33, 4.68], [6.34, 0.54, 3.09], [0.13, 1.4, 5.98], [2.51, 2.15, 8.74], [0.43, 4.55, 1.79]], "Ta": [[7.45, 3.67, 6.69], [4.56, 10.75, 3.85], [10.17, 10.62, 5.84], [7.01, 7.15, 6.57], [9.69, 6.55, 9.42], [9.07, 2.97, 9.9], [1.45, 3.54, 8.97], [7.04, 0.09, 6.55], [10.8, 0.19, 2.3], [0.06, 3.46, 5.41], [4.57, 1.9, 8.51], [3.68, 7.49, 0.79], [6.67, 7.42, 10.1], [3.78, 9.09, 8.96], [7.72, 1.59, 3.58], [2.48, 8.47, 5.54], [9.53, 4.57, 2.43]]}}, "density": {"method": "The volume that VASP's r²SCAN+rVV10 gave after the learned potential's quench.", "known_error": "It was 4% from the measured density (root mean square) in 45 oxide glasses and dense films.", "g_per_cm3": 6.07}, "thermal_conductivity": {"method": "Calculated by the harmonic theory of Allen and Feldman, in r²SCAN+rVV10 without spin, by our plane-wave PAW DFT code. That relaxed the cell's atoms again at its volume, to 0.003 eV/Å, and found its force constants by perturbation theory, at 500 eV and Γ. They were interpolated to 4×4×4 wavevectors, with the long-ranged forces of the Born charges. A mode's diffusivity sums its couplings to the others by the heat flux, and we gave that sum's delta function a Gaussian's standard deviation of 1.3 meV, which is four spacings of the lower half of the modes. The modes have Bose–Einstein statistics, and the structure is frozen at every temperature. Anharmonicity, the long free paths of sound waves, any electrons' heat and a film's interfaces are left out.", "known_error": "It usually reads low, and it failed its check on films. For about 55 bulk oxide glasses at room temperature, it gave a median 0.8 of the measured value, and 0.65 to 1.1 for eight in ten. About a quarter of those were measured as diffusivities, which we multiplied by our own heat capacities. For 19 oxide and nitride films the median was 0.8 too, but that range was 0.5 to 1.6, and it predicted the changes between one laboratory's films no better than assuming none. In–Zn and In–Ga–Zn oxides read 0.45 to 0.75, and no oxide of Hf or Zr could be checked. Other temperatures are nearly unchecked, and the cold values can be much lower still, as Si₃N₄'s was at 100 K.", "at_300_k_w_per_m_k": 0.79, "along_x_y_and_z_at_300_k_w_per_m_k": [0.812, 0.762, 0.795], "by_temperature_w_per_m_k": {"100 K": 0.351, "150 K": 0.509, "200 K": 0.63, "250 K": 0.721, "300 K": 0.79, "400 K": 0.881, "500 K": 0.934, "600 K": 0.968}}, "dielectric_response": {"method": "Perturbation theory in r²SCAN+rVV10 by our DFT code, on a shifted 2×2×2 mesh, with the ions' part from the harmonic modes at Γ. One soft mode can dominate that part in a cell.", "known_error": "These weren't themselves checked against measurements. In 356 oxide cells both constants were a median 2% above those of a method in VASP, whose static constant erred by about 25% against measured oxides. That one was 1.6 to 1.8 times too high for five of nine films with much La or Zr, and only 0.4 to 0.6 of the four highest measured constants, those of Nb₂O₅, SrTa₂O₆, LaLuO₃ and a bismuth borate.", "electronic_dielectric_constant": 3.68, "static_dielectric_constant": 13.0, "mean_born_charges_e": {"Al": 3.1, "O": -2.19, "Ta": 5.64}}, "run_times": ["r²SCAN+rVV10 relaxation, perturbation theory with a field and Allen–Feldman sums in our DFT code (102 atoms): 480 s on 16 vCPUs (AMD EPYC)."]}